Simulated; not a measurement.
{"title": "Sb in place of N, by its depth in AlN(10-10)", "sort": "surface segregation", "process": "epitaxy on AlN from the vapour, or its doping, pretreatment or contamination", "equation": "Sb (deep) + N (shallow) → Sb (shallow) + N (deep)", "surface": "AlN(10-10): the unreconstructed m-plane. It is clean.", "series": [{"series": "surface segregation, as the dopant changes (its sublattice: anion sites; crystal: AlN; face: (10-10); cover: none)", "what_changes": "the dopant", "here": "Sb"}, {"series": "surface segregation, as the crystal changes (dopant: Sb; its sublattice: anion sites; face: (10-10); cover: none)", "what_changes": "the crystal", "here": "AlN"}, {"series": "surface segregation, as the face changes (dopant: Sb; its sublattice: anion sites; crystal: AlN; cover: none)", "what_changes": "the face", "here": "(10-10)"}], "method": {"slab": "The slab has 10 atomic layers, and was built at the bulk's r²SCAN+rVV10 lattice constants. Its lowest two layers are held, as is the underside's ending of H. The top's reconstruction and cover were chosen, and weren't tested against others. The dopant was relaxed from the lattice's sites. No other form, such as an interstitial, was searched for. For this record DFT relaxed all but the 48 held atoms of the slab's 176 (Al₈₀SbN₇₉H₁₆), in a periodic cell of 12.42 by 9.95 Å at 90° (1.23 nm²) that is 25 Å high.", "dft": "Plane-wave PAW DFT in our DFT code, with a cutoff of 510 eV (around which the plane waves fade out), a 2×2 mesh of k-points shifted from Γ by 0.5 and 0.5 of a step, Gaussian smearing of 0.02 eV and a dipole correction. Structures were converged on r²SCAN+rVV10's own forces, to 0.03 eV/Å unless a doubt says otherwise, by our optimiser, in which a learned potential only chooses the next point. Each energy is then a single point with a search for lower electronic states, magnetic ones included. The values in HSE06-D3(BJ), rev-vdW-DF2, RPBE and ωB97M-V are such single points on r²SCAN+rVV10's structures, and not those methods' own minima or saddles. RPBE has no dispersion term, so can put a state that dispersion binds, as it does a large adsorbed molecule, far too high.", "search": "Each slab was relaxed by DFT from the built lattice, with no search for rebuilt forms, so a lower form may exist."}, "known_errors": ["This sort of step missed our check against measurements. Against 6 measured segregation enthalpies on Si(001) and Ge(001), r²SCAN+rVV10 was off by 0.29 eV on average (53% of their mean size), and too low in 4. On the same structures the error was 0.30 eV (53%) in HSE06-D3(BJ), 0.26 eV (47%) in rev-vdW-DF2, 0.28 eV (51%) in RPBE. Of 9 differences over 0.3 eV between those cases, r²SCAN+rVV10 had the right sign in 8, and was off by 0.39 eV (72%) on average. The references are all one laboratory's, from growth that may not have reached equilibrium, and no compound was checked.", "On our structures, mostly of non-metals, VASP's single points repeated 133 of r²SCAN+rVV10's barriers to 0.008 eV on average (1% of their mean size), and 159 reaction energies to 0.012 eV (1%). A finer k-mesh moved such values by under 0.01 eV on average (under 1%), and by 0.17 eV at most.", "Segregation energies can depend more on the k-mesh than that average, where the dopant gives a carrier. A dopant can also give its carrier to the surface's own states, and its energy then needn't have levelled off by the deep reference's layer.", "Energies are electronic ones, extrapolated to no smearing, with no zero-point, thermal or entropy terms and no spin–orbit coupling. They hold for this slab and coverage, and the slab's size wasn't varied for this case."], "doubts": ["Some of these results are doubtful; see the notes after them."], "values": [{"quantity": "segregation energy to the top atomic layer", "definition": "The neutral slab's energy with the Sb atom there, less that with it in the sixth atomic layer, so it's negative where the shallower site is favoured. There is one Sb atom to 123 Å² of the face, so neither state is the dilute bulk's.", "eV": {"r²SCAN+rVV10": -6.98, "HSE06-D3(BJ)": -6.52, "rev-vdW-DF2": -6.7, "RPBE": -6.89, "ωB97M-V": -6.78}, "agreement": "The slab's 4 methods with dispersion agree on the sign, and span 0.46 eV, or 7% of r²SCAN+rVV10's value. RPBE, without dispersion, has the same sign as r²SCAN+rVV10."}, {"quantity": "segregation energy to the second atomic layer", "definition": "As for the value before, at this site.", "eV": {"r²SCAN+rVV10": -4.86, "HSE06-D3(BJ)": -4.3, "rev-vdW-DF2": -4.94, "RPBE": -5.36, "ωB97M-V": -4.42}, "agreement": "The slab's 4 methods with dispersion agree on the sign, and span 0.64 eV, or 13% of r²SCAN+rVV10's value. RPBE, without dispersion, has the same sign as r²SCAN+rVV10."}, {"quantity": "segregation energy to the third atomic layer", "definition": "As for the value before, at this site.", "eV": {"r²SCAN+rVV10": -0.88, "HSE06-D3(BJ)": -0.78, "rev-vdW-DF2": -0.89, "RPBE": -1.02, "ωB97M-V": -0.84}, "agreement": "The slab's 4 methods with dispersion agree on the sign, and span 0.11 eV, or 12% of r²SCAN+rVV10's value. RPBE, without dispersion, has the same sign as r²SCAN+rVV10."}, {"quantity": "segregation energy to the fourth atomic layer", "definition": "As for the value before, at this site.", "eV": {"r²SCAN+rVV10": -0.28, "HSE06-D3(BJ)": -0.27, "rev-vdW-DF2": -0.29, "RPBE": -0.28, "ωB97M-V": -0.23}, "agreement": "The slab's 4 methods with dispersion agree on the sign, and span 0.06 eV, or 21% of r²SCAN+rVV10's value. RPBE, without dispersion, has the same sign as r²SCAN+rVV10."}], "states": {"about": "All of these are r²SCAN+rVV10's, unless a key names another method. An atom's number is its place in the cell, and a bonded neighbour is any atom within about 1.3 times the sum of the covalent radii, which at a saddle can be a mere contact. Bader's charges are left out where their basins were doubtful, and on a slab with covalent bonds between like atoms, where their signs can mislead. Löwdin's are on another scale, and are too positive by the electrons that their orbitals miss, as their mean shows. A slab's gap and edges are those of the whole thin slab at its k-points, surface states and underside included, so they aren't the material's own. Those points omit Γ, so they can overstate even the slab's gap, and serve only to compare states. The dipole is the whole cell's, and is positive where its positive end is on top.", "each": [{"state": "Sb in the top atomic layer", "formula": "Al₈₀SbN₇₉H₁₆", "forms_relaxed_by_dft": 1, "bonded_neighbours_Å": {"Sb6": "Al2 2.55, Al27 2.70, Al26 2.70, Al10 3.30"}, "bader_charges_e": {"Sb6": -1.9}, "loewdin_charges_e": {"Sb6": -0.24, "mean of all atoms": 0.04}, "gap_eV": {"r²SCAN+rVV10": 1.96, "HSE06-D3(BJ)": 2.47}, "band_edges_from_the_vacuum_eV": {"r²SCAN+rVV10": {"highest_filled": -4.75, "lowest_empty": -2.79}, "HSE06-D3(BJ)": {"highest_filled": -5.03, "lowest_empty": -2.56}}, "dipole_e_Å": 0.75, "positions_Å": "Al2 4.66 2.39 19.12; Sb6 4.66 4.55 20.46; Al10 4.66 7.50 18.98; Al26 3.00 4.95 18.36; Al27 6.31 4.95 18.36"}, {"state": "Sb in the second atomic layer", "formula": "Al₈₀SbN₇₉H₁₆", "forms_relaxed_by_dft": 1, "bonded_neighbours_Å": {"Sb22": "N13 2.32, Al1 2.60, Al18 2.95, Al2 3.18"}, "loewdin_charges_e": {"Sb22": 0.18, "mean of all atoms": 0.04}, "gap_eV": {"r²SCAN+rVV10": 1.82, "HSE06-D3(BJ)": 2.29}, "band_edges_from_the_vacuum_eV": {"r²SCAN+rVV10": {"highest_filled": -4.66, "lowest_empty": -2.84}, "HSE06-D3(BJ)": {"highest_filled": -4.84, "lowest_empty": -2.55}}, "dipole_e_Å": 0.84, "positions_Å": "Al1 1.36 2.64 19.34; Al2 4.46 2.39 19.05; N13 1.66 -0.49 19.13; Al18 3.19 0.05 18.15; Sb22 2.40 0.83 20.88"}, {"state": "Sb in the third atomic layer", "formula": "Al₈₀SbN₇₉H₁₆", "forms_relaxed_by_dft": 1, "bonded_neighbours_Å": {"Sb38": "Al58 2.38, Al57 2.38, Al34 2.45, Al26 2.48, Al42 3.02, Al2 3.20, Al1 3.20"}, "bader_charges_e": {"Sb38": -2.18}, "loewdin_charges_e": {"Sb38": -0.32, "mean of all atoms": 0.04}, "gap_eV": {"r²SCAN+rVV10": 2.01, "HSE06-D3(BJ)": 2.53}, "band_edges_from_the_vacuum_eV": {"r²SCAN+rVV10": {"highest_filled": -4.56, "lowest_empty": -2.55}, "HSE06-D3(BJ)": {"highest_filled": -4.83, "lowest_empty": -2.3}}, "dipole_e_Å": 0.83, "positions_Å": "Al1 1.57 2.62 18.98; Al2 4.63 2.62 18.98; Al26 3.10 5.05 19.12; Al34 3.10 1.89 16.50; Sb38 3.10 4.33 16.75; Al42 3.10 7.34 16.52; Al57 1.26 5.07 15.44; Al58 4.95 5.07 15.44"}, {"state": "Sb in the fourth atomic layer", "formula": "Al₈₀SbN₇₉H₁₆", "forms_relaxed_by_dft": 1, "bonded_neighbours_Å": {"Sb54": "Al35 2.37, Al34 2.37, Al66 2.39, Al50 2.42, Al58 3.11, Al2 3.25"}, "bader_charges_e": {"Sb54": -2.16}, "loewdin_charges_e": {"Sb54": -0.22, "mean of all atoms": 0.04}, "gap_eV": {"r²SCAN+rVV10": 2.34, "HSE06-D3(BJ)": 2.86}, "band_edges_from_the_vacuum_eV": {"r²SCAN+rVV10": {"highest_filled": -4.78, "lowest_empty": -2.44}, "HSE06-D3(BJ)": {"highest_filled": -5.03, "lowest_empty": -2.18}}, "dipole_e_Å": 1.0, "positions_Å": "Al2 4.66 2.52 18.85; Al34 2.74 2.68 16.71; Al35 6.58 2.68 16.71; Al50 4.66 -0.67 15.64; Sb54 4.66 1.76 15.68; Al58 4.66 4.86 15.63; Al66 4.66 2.62 13.45"}, {"state": "Sb in the sixth atomic layer", "formula": "Al₈₀SbN₇₉H₁₆", "forms_relaxed_by_dft": 1, "bonded_neighbours_Å": {"Sb86": "Al98 2.36, Al66 2.36, Al65 2.36, Al82 2.41, Al90 3.12"}, "bader_charges_e": {"Sb86": -2.19}, "loewdin_charges_e": {"Sb86": -0.24, "mean of all atoms": 0.04}, "gap_eV": {"r²SCAN+rVV10": 2.39, "HSE06-D3(BJ)": 2.91}, "band_edges_from_the_vacuum_eV": {"r²SCAN+rVV10": {"highest_filled": -4.74, "lowest_empty": -2.35}, "HSE06-D3(BJ)": {"highest_filled": -5.0, "lowest_empty": -2.09}}, "dipole_e_Å": 1.01, "positions_Å": "Al65 1.20 2.63 14.04; Al66 5.00 2.63 14.04; Al82 3.10 -0.67 12.94; Sb86 3.10 1.75 12.97; Al90 3.10 4.87 12.94; Al98 3.10 2.63 10.78"}]}, "notes_on_the_results": {"doubts": ["As DFT relaxed the state “Sb in the second atomic layer”, N13–Sb22 formed, and Sb22–Al26 and Sb22–Al34 parted.", "As DFT relaxed the state “Sb in the third atomic layer”, Al1–Sb38 and Al2–Sb38 formed.", "The slab is bonded otherwise in the state “Sb in the second atomic layer” than in “Sb in the sixth atomic layer” (N13–Sb22 formed, and Sb22–Al34 parted), so the energy between them includes that rebuilding.", "The slab is bonded otherwise in the state “Sb in the third atomic layer” than in “Sb in the sixth atomic layer” (Al1–Sb38 and Al2–Sb38 formed), so the energy between them includes that rebuilding."]}, "run_times": ["r²SCAN+rVV10 relaxation in our DFT code, with the learned potential PET-MAD choosing the steps, 5 runs (176 atoms): 151 to 318 s each on 16 vCPUs (AMD EPYC, Intel Xeon).", "r²SCAN+rVV10 single point in our DFT code, with a search for lower electronic states, 5 runs (176 atoms): 103 to 371 s each on 16 vCPUs (AMD EPYC, AMD EPYC 9755, Intel Xeon).", "rev-vdW-DF2 single point in our DFT code, with a search for lower electronic states, 5 runs (176 atoms): 72 to 133 s each on 16 vCPUs (AMD EPYC, Intel Xeon, Intel Xeon 6975P-C).", "RPBE single point in our DFT code, with a search for lower electronic states, 5 runs (176 atoms): 60 to 331 s each on 16 vCPUs (AMD EPYC, AMD EPYC 9755, Intel Xeon, Intel Xeon 6975P-C).", "HSE06-D3(BJ) single point in our DFT code, with a search for lower electronic states, 5 runs (176 atoms): 724 to 1,174 s each on 16 vCPUs (AMD EPYC, Intel Xeon, Intel Xeon 6975P-C).", "ωB97M-V single point in our DFT code, with a search for lower electronic states, 5 runs (176 atoms): 2,188 to 7,360 s each on 16 vCPUs (AMD EPYC, Intel Xeon, Intel Xeon 6975P-C)."]}